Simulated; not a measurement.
{"material": "amorphous La₀.₇Al₀.₃O₁.₅ on monolayer WS₂", "family": "amorphous insulators on monolayer channels", "design": {"channel": "WS2", "host": "La", "guest": "Al", "share": 0.3, "nitrogen": 0}, "what": "one periodic stack of amorphous La₀.₇Al₀.₃O₁.₅ and monolayer WS₂, with two interfaces", "formula": "Al13La31W12H8O70S24", "method": "A stack is periodic, with one perfect trigonal prismatic sheet of 12 formula units between the two faces of a film of the insulator. The film was melted and quenched alone by the learned potential PET-MAD, with every mass set to 25 u, and four hydrogens on each face, which extra anions balance (two H₂O in an oxide). Restraints kept it within 21 Å, the anions apart, and each hydrogen on an anion near its face. That potential, with D3's dispersion, laid the sheet on the film and set the stack's height. Then r²SCAN+rVV10 relaxed its atoms for up to about eight steps at Γ, and r²SCAN at one other k-point lined up the sheet and the film's middle by the potentials at their atoms. The insulator's edges are medians over 6 cells of the glass alone, which PET-MAD quenched and r²SCAN relaxed. They are from PBE0 with 1/ε∞ of exact exchange, in one snapshot of PET-MAD's zero-point and 300 K vibrations. The sheet is cut from the 2H crystal, as r²SCAN+rVV10 relaxes that. Its edges are the free sheet's in HSE06, each moved as spin–orbit coupling moves r²SCAN's. The code is our DFT code, but for the crystal, the spin–orbit shifts and the glass's ε∞, which are VASP's.", "check_against_measurements": {"summary": "This method failed its check, against 20 barriers for holes by photoemission on MoS₂ and WS₂ of one or more layers. A change of insulator was 1.31 eV off (root mean square), where 0.5 was allowed and predicting no change gives 1.28. The values were 1.0 eV off, and the worst, one each of TiO₂ and ZnO, 2.5 eV. Three changes of channel on silica were 0.95 eV off, against 0.57. Six conduction edges by internal photoemission were from 0.4 eV too low to 1.4 eV too high. These figures are from before hydrogen was tethered to the anions in the melt. The channel's gap, which the barrier for electrons subtracts, is unchecked, as are the density, the permittivity and the bonds.", "properties": {}}, "caveats": ["The barriers rest on the dipoles of the film's faces, which the potential and the assumed amount of hydrogen set, and the standard errors leave that out. The potential feels no long-range field, and nothing keeps a film unpolarised. So a stack's barriers are for the film's middle, between faces whose own can differ by 2 eV. An insulator that is grown on a sheet may meet it quite differently, and its screening of the sheet's gap isn't included.", "A stack has a gap if r²SCAN gives it over 0.3 eV at its one k-point. The others are averaged in, and the mean is unsound if they are the majority.", "By our own rule, a cell is partly crystallised if its cations' strongest Bragg peak is over half a perfect crystal's. Glassy ones have 0.15 to 0.4 of it, and some lie between.", "The hybrid's gaps of these glasses can miss those of real films by about 2 eV either way. Silica's is 9.9 eV against a measured 8.9 (Afanas'ev and Stesmans, 2000).", "The quick quench leaves defects in some films, such as molecules of water, or silicon with under four anions."], "this_stack": {"electron_barrier_ev": 3.277, "hole_barrier_ev": 0.14, "r2scan_gap_at_one_k_point_ev": 1.375}, "mean_of_all_stacks": {"electron_barrier_ev": 3.271, "hole_barrier_ev": 0.147, "percent_with_a_gap": 100.0}, "partly_crystallised": false, "strongest_bragg_peak_of_the_cations": 0.26, "closest_pair_across_without_hydrogen": {"atoms": "S–O", "angstrom": 2.73}, "hydrogens_on_no_anion": 0, "oxygens_with_two_or_more_hydrogens": 0, "quench_ps": 15.3, "structure_from_learned_potential": {"lattice_angstrom": [[10.97, 0.0, 0.0], [-5.485, 9.5, 0.0], [0.0, 0.0, 24.976]], "sites_fractional": [["W", 0.1774, 0.6821, 0.0615], ["S", 0.843, 0.3489, 0.9994], ["S", 0.8443, 0.3487, 0.1239], ["W", 0.3433, 0.0141, 0.0621], ["S", 0.0112, 0.6819, 0.9982], ["S", 0.011, 0.6828, 0.1241], ["W", 0.1765, 0.1817, 0.0595], ["S", 0.8465, 0.8505, 0.9985], ["S", 0.8453, 0.8503, 0.1229], ["W", 0.3443, 0.5163, 0.0581], ["S", 0.0103, 0.1821, 0.9972], ["S", 0.0125, 0.183, 0.1231], ["W", 0.5119, 0.8493, 0.0608], ["S", 0.1754, 0.5154, 0.9974], ["S", 0.179, 0.5144, 0.1226], ["W", 0.5119, 0.3497, 0.0604], ["S", 0.1793, 0.0144, 0.9983], ["S", 0.1775, 0.0176, 0.1235], ["W", 0.6796, 0.683, 0.0608], ["S", 0.3454, 0.3477, 0.9964], ["S", 0.3432, 0.351, 0.1197], ["W", 0.8448, 0.0167, 0.0607], ["S", 0.5138, 0.6844, 0.9972], ["S", 0.5105, 0.6798, 0.1212], ["W", 0.6782, 0.1811, 0.0613], ["S", 0.3447, 0.849, 0.9991], ["S", 0.3448, 0.8483, 0.1244], ["W", 0.8447, 0.5162, 0.0617], ["S", 0.5091, 0.1788, 0.9999], ["S", 0.5124, 0.1835, 0.1232], ["W", 0.0121, 0.8489, 0.0611], ["S", 0.6795, 0.5174, 0.9992], ["S", 0.6769, 0.5153, 0.1237], ["W", 0.0104, 0.3479, 0.0606], ["S", 0.6775, 0.0157, 0.9981], ["S", 0.6777, 0.0149, 0.1237], ["La", 0.416, 0.9447, 0.7788], ["O", 0.2333, 0.624, 0.6668], ["O", 0.9417, 0.833, 0.79], ["O", 0.4548, 0.511, 0.6365], ["O", 0.4057, 0.7592, 0.3539], ["La", 0.3802, 0.8714, 0.2818], ["Al", 0.4254, 0.1621, 0.3637], ["La", 0.5131, 0.5645, 0.5485], ["O", 0.0193, 0.2933, 0.5573], ["O", 0.1695, 0.8785, 0.5087], ["Al", 0.0157, 0.0165, 0.6875], ["O", 0.3164, 0.6897, 0.7821], ["La", 0.1, 0.2681, 0.3548], ["O", 0.9985, 0.0099, 0.5342], ["O", 0.5924, 0.2893, 0.3391], ["Al", 0.9517, 0.1142, 0.5725], ["O", 0.5883, 0.1345, 0.8284], ["La", 0.0593, 0.1974, 0.8176], ["O", 0.3373, 0.4881, 0.3965], ["O", 0.9225, 0.831, 0.6761], ["La", 0.0512, 0.5155, 0.7558], ["O", 0.3498, 0.3781, 0.4917], ["La", 0.4155, 0.1849, 0.8702], ["O", 0.7589, 0.5604, 0.5973], ["O", 0.0854, 0.9389, 0.4037], ["La", 0.7634, 0.5046, 0.8375], ["O", 0.599, 0.4745, 0.4365], ["O", 0.2904, 0.8955, 0.8656], ["O", 0.7219, 0.2833, 0.5057], ["La", 0.2425, 0.6669, 0.8746], ["O", 0.8764, 0.8116, 0.2527], ["O", 0.7329, 0.741, 0.3797], ["O", 0.6273, 0.9414, 0.7364], ["O", 0.6339, 0.9734, 0.2979], ["La", 0.9609, 0.7838, 0.565], ["La", 0.8645, 0.4092, 0.5801], ["Al", 0.4206, 0.4053, 0.4258], ["O", 0.2986, 0.7145, 0.4651], ["La", 0.0874, 0.9565, 0.3121], ["O", 0.1406, 0.7636, 0.3076], ["O", 0.9679, 0.3796, 0.6651], ["O", 0.8477, 0.3372, 0.8737], ["O", 0.8638, 0.2753, 0.7702], ["O", 0.5172, 0.4023, 0.8241], ["La", 0.0815, 0.7239, 0.4373], ["O", 0.5391, 0.5191, 0.2703], ["O", 0.774, 0.0367, 0.5888], ["O", 0.3851, 0.2523, 0.2167], ["O", 0.8207, 0.0674, 0.845], ["O", 0.1585, 0.4376, 0.8355], ["O", 0.524, 0.7728, 0.5902], ["O", 0.9028, 0.0278, 0.3396], ["La", 0.8751, 0.9497, 0.4382], ["O", 0.1617, 0.8222, 0.6158], ["Al", 0.7571, 0.6199, 0.4179], ["La", 0.988, 0.5259, 0.3109], ["O", 0.3895, 0.9102, 0.681], ["O", 0.8392, 0.5389, 0.2444], ["O", 0.5914, 0.6507, 0.7403], ["O", 0.4713, 0.0926, 0.4188], ["La", 0.6586, 0.7617, 0.2975], ["La", 0.153, 0.4275, 0.4823], ["O", 0.6359, 0.2067, 0.6114], ["O", 0.0652, 0.1959, 0.4434], ["O", 0.1604, 0.1061, 0.8729], ["Al", 0.7659, 0.1886, 0.8291], ["O", 0.7341, 0.0767, 0.406], ["La", 0.3801, 0.0944, 0.6331], ["La", 0.2327, 0.1062, 0.4795], ["La", 0.7259, 0.2987, 0.4139], ["O", 0.4715, 0.2719, 0.6974], ["La", 0.282, 0.7505, 0.5529], ["Al", 0.2134, 0.7741, 0.6737], ["O", 0.3238, 0.0985, 0.7861], ["O", 0.9322, 0.0571, 0.7392], ["O", 0.0351, 0.581, 0.526], ["O", 0.6364, 0.3563, 0.9089], ["La", 0.6059, 0.3573, 0.2541], ["La", 0.4026, 0.5166, 0.8], ["O", 0.1964, 0.0758, 0.6893], ["O", 0.0276, 0.627, 0.8426], ["O", 0.2497, 0.318, 0.7475], ["O", 0.2852, 0.5331, 0.5584], ["La", 0.7408, 0.8624, 0.7966], ["La", 0.0647, 0.8676, 0.8674], ["La", 0.1852, 0.3952, 0.6348], ["O", 0.3406, 0.0515, 0.3096], ["La", 0.802, 0.1464, 0.6878], ["Al", 0.5755, 0.1643, 0.5425], ["O", 0.1063, 0.523, 0.3962], ["La", 0.6421, 0.4996, 0.6809], ["La", 0.4867, 0.7426, 0.6811], ["La", 0.3171, 0.4303, 0.239], ["O", 0.1796, 0.2088, 0.2829], ["O", 0.2034, 0.4992, 0.3026], ["O", 0.4385, 0.7072, 0.237], ["O", 0.116, 0.7558, 0.7301], ["O", 0.84, 0.564, 0.7408], ["O", 0.8649, 0.7209, 0.473], ["O", 0.8754, 0.2747, 0.3292], ["Al", 0.9534, 0.7498, 0.7321], ["La", 0.5083, 0.9011, 0.4328], ["Al", 0.7791, 0.0888, 0.3366], ["O", 0.4179, 0.1703, 0.5445], ["O", 0.6588, 0.8476, 0.4923], ["O", 0.0157, 0.1335, 0.6387], ["Al", 0.2746, 0.5873, 0.3659], ["O", 0.8605, 0.5538, 0.3874], ["Al", 0.3154, 0.2022, 0.7356], ["O", 0.5059, 0.7261, 0.8617], ["O", 0.3356, 0.2398, 0.3935], ["O", 0.521, 0.9839, 0.5307], ["Al", 0.6331, 0.9184, 0.5513], ["O", 0.7927, 0.7209, 0.878], ["H", 0.3084, 0.1907, 0.2407], ["H", 0.8587, 0.6361, 0.2409], ["H", 0.8861, 0.8419, 0.2158], ["H", 0.4752, 0.7351, 0.2011], ["H", 0.5518, 0.737, 0.8957], ["H", 0.7506, 0.7071, 0.9129], ["H", 0.9493, 0.3848, 0.8736], ["H", 0.7002, 0.3246, 0.9203]]}, "structure_after_r2scan": {"lattice_angstrom": [[10.97, 0.0, 0.0], [-5.485, 9.5, 0.0], [0.0, 0.0, 24.976]], "sites_fractional": [["W", 0.2435, 0.7306, 0.0607], ["S", 0.9084, 0.3961, 0.9977], ["S", 0.9116, 0.3975, 0.1238], ["W", 0.4089, 0.0623, 0.0625], ["S", 0.0766, 0.7293, 0.9972], ["S", 0.0769, 0.7308, 0.1235], ["W", 0.2437, 0.2301, 0.0598], ["S", 0.9119, 0.8991, 0.9972], ["S", 0.9117, 0.8979, 0.1227], ["W", 0.4113, 0.5645, 0.0588], ["S", 0.0768, 0.2299, 0.9967], ["S", 0.0781, 0.2311, 0.1232], ["W", 0.5778, 0.8982, 0.0608], ["S", 0.2427, 0.5637, 0.9972], ["S", 0.2434, 0.5619, 0.1223], ["W", 0.578, 0.3976, 0.0607], ["S", 0.2462, 0.0639, 0.9974], ["S", 0.2406, 0.0632, 0.1236], ["W", 0.7456, 0.7306, 0.06], ["S", 0.4121, 0.3964, 0.9966], ["S", 0.4102, 0.3998, 0.1214], ["W", 0.9107, 0.0647, 0.0602], ["S", 0.5795, 0.7332, 0.9973], ["S", 0.5786, 0.7297, 0.1219], ["W", 0.7439, 0.2298, 0.0615], ["S", 0.4108, 0.8981, 0.9983], ["S", 0.4098, 0.8953, 0.1246], ["W", 0.9099, 0.5634, 0.0609], ["S", 0.5746, 0.2268, 1.0], ["S", 0.5776, 0.231, 0.1246], ["W", 0.0779, 0.8973, 0.0598], ["S", 0.7439, 0.5631, 0.9978], ["S", 0.7442, 0.5649, 0.1237], ["W", 0.076, 0.3959, 0.0599], ["S", 0.7435, 0.0647, 0.9976], ["S", 0.7447, 0.0634, 0.124], ["La", 0.4033, 0.9433, 0.7737], ["O", 0.2158, 0.5942, 0.6821], ["O", 0.8857, 0.7802, 0.7851], ["O", 0.4267, 0.4791, 0.6384], ["O", 0.3974, 0.7425, 0.3542], ["La", 0.3643, 0.8554, 0.284], ["Al", 0.4069, 0.1459, 0.3673], ["La", 0.4974, 0.5368, 0.5496], ["O", 0.9949, 0.2772, 0.5588], ["O", 0.1488, 0.8616, 0.5136], ["Al", 0.9907, 0.9992, 0.6876], ["O", 0.3323, 0.7078, 0.7878], ["La", 0.0833, 0.2555, 0.3559], ["O", 0.981, 0.9973, 0.5366], ["O", 0.5746, 0.2792, 0.3459], ["Al", 0.9295, 0.0992, 0.5739], ["O", 0.5658, 0.1319, 0.8263], ["La", 0.0363, 0.1913, 0.8195], ["O", 0.3142, 0.4697, 0.3981], ["O", 0.9025, 0.817, 0.6714], ["La", 0.0165, 0.4909, 0.7542], ["O", 0.3256, 0.357, 0.4936], ["La", 0.405, 0.1915, 0.8674], ["O", 0.7201, 0.5405, 0.5954], ["O", 0.0709, 0.925, 0.4042], ["La", 0.7505, 0.5302, 0.8339], ["O", 0.5763, 0.4645, 0.4421], ["O", 0.286, 0.8921, 0.8647], ["O", 0.703, 0.2629, 0.5078], ["La", 0.2343, 0.6644, 0.8715], ["O", 0.858, 0.7855, 0.2554], ["O", 0.7143, 0.7247, 0.3808], ["O", 0.6082, 0.9341, 0.7338], ["O", 0.6188, 0.9624, 0.2952], ["La", 0.9348, 0.7674, 0.5666], ["La", 0.8499, 0.4018, 0.5796], ["Al", 0.3985, 0.3888, 0.4279], ["O", 0.2788, 0.6983, 0.4635], ["La", 0.0736, 0.9442, 0.314], ["O", 0.1266, 0.7517, 0.3118], ["O", 0.9443, 0.3687, 0.6646], ["O", 0.8181, 0.3422, 0.8686], ["O", 0.8418, 0.2564, 0.7685], ["O", 0.4987, 0.3934, 0.8169], ["La", 0.0601, 0.7059, 0.4389], ["O", 0.5172, 0.5038, 0.2729], ["O", 0.7513, 0.02, 0.5895], ["O", 0.3701, 0.2412, 0.2111], ["O", 0.7953, 0.0639, 0.8472], ["O", 0.1364, 0.4339, 0.8288], ["O", 0.5134, 0.7486, 0.5888], ["O", 0.8855, 0.013, 0.3382], ["La", 0.8571, 0.9371, 0.4388], ["O", 0.1106, 0.7512, 0.6175], ["Al", 0.7356, 0.604, 0.4206], ["La", 0.9686, 0.5115, 0.3125], ["O", 0.3617, 0.8809, 0.6746], ["O", 0.8136, 0.505, 0.2412], ["O", 0.5779, 0.639, 0.7384], ["O", 0.4483, 0.0742, 0.4223], ["La", 0.6413, 0.7487, 0.3005], ["La", 0.1326, 0.4123, 0.4846], ["O", 0.6171, 0.1918, 0.6146], ["O", 0.0445, 0.1805, 0.4432], ["O", 0.1532, 0.1144, 0.8767], ["Al", 0.7435, 0.1857, 0.8281], ["O", 0.7161, 0.0623, 0.4039], ["La", 0.3577, 0.0717, 0.6324], ["La", 0.2136, 0.0898, 0.4813], ["La", 0.7138, 0.2832, 0.4168], ["O", 0.4443, 0.2318, 0.7028], ["La", 0.2628, 0.7361, 0.5527], ["Al", 0.187, 0.7401, 0.6763], ["O", 0.2695, 0.0664, 0.7882], ["O", 0.9158, 0.0333, 0.7441], ["O", 0.0122, 0.5557, 0.5201], ["O", 0.6223, 0.3839, 0.9096], ["La", 0.5769, 0.335, 0.2613], ["La", 0.3775, 0.5042, 0.7926], ["O", 0.1709, 0.057, 0.6853], ["O", 0.0114, 0.6256, 0.8438], ["O", 0.2211, 0.2949, 0.746], ["O", 0.2618, 0.5197, 0.562], ["La", 0.7154, 0.8533, 0.7978], ["La", 0.0724, 0.8773, 0.8463], ["La", 0.1649, 0.3784, 0.6367], ["O", 0.3345, 0.0459, 0.3089], ["La", 0.7792, 0.1334, 0.6843], ["Al", 0.5583, 0.1474, 0.5455], ["O", 0.0842, 0.5034, 0.396], ["La", 0.6091, 0.4641, 0.6809], ["La", 0.4747, 0.7281, 0.6788], ["La", 0.2982, 0.4203, 0.2406], ["O", 0.1684, 0.2012, 0.2816], ["O", 0.1882, 0.492, 0.303], ["O", 0.4208, 0.6946, 0.2325], ["O", 0.0947, 0.7456, 0.7318], ["O", 0.8186, 0.5388, 0.7346], ["O", 0.8444, 0.7078, 0.4746], ["O", 0.8581, 0.2616, 0.3276], ["Al", 0.9241, 0.7248, 0.7252], ["La", 0.4907, 0.8864, 0.434], ["Al", 0.7631, 0.0761, 0.3349], ["O", 0.4019, 0.1565, 0.5467], ["O", 0.643, 0.8402, 0.4907], ["O", 0.9855, 0.1184, 0.6417], ["Al", 0.2574, 0.5746, 0.3682], ["O", 0.8382, 0.5366, 0.3896], ["Al", 0.2814, 0.1755, 0.735], ["O", 0.4845, 0.6746, 0.8671], ["O", 0.315, 0.2238, 0.3949], ["O", 0.4986, 0.9648, 0.5346], ["Al", 0.6138, 0.8996, 0.5514], ["O", 0.802, 0.7498, 0.8802], ["H", 0.2911, 0.1795, 0.2345], ["H", 0.8302, 0.6016, 0.2392], ["H", 0.8734, 0.8211, 0.2192], ["H", 0.478, 0.7338, 0.201], ["H", 0.5341, 0.6644, 0.897], ["H", 0.773, 0.7541, 0.9163], ["H", 0.9191, 0.4039, 0.8692], ["H", 0.6904, 0.3521, 0.9135]]}, "definitions": "The barrier for holes is the channel's valence edge less the insulator's, and that for electrons is the insulator's conduction edge less the channel's. By our own rule, the glass's valence edge passes over one filled level for every 20 anions, which in oxides usually puts it 0.2 to 0.7 eV under the highest, and with nitrogen can put it further. Its conduction edge passes over up to as many empty levels that are spread over fewer than ten atoms.", "run_times": ["r²SCAN and HSE06 on the channel in our DFT code, 2 runs (3 to 12 atoms): 22 to 28 s each on 16 vCPUs (AMD EPYC, Intel Xeon).", "melt, quench and vibrations of the glass with PET-MAD, 6 runs (100 atoms): 1,392 to 1,941 s each on 4 vCPUs (AMD EPYC).", "r²SCAN relaxation of the glass in our DFT code, 6 runs (100 atoms): 110 to 1,092 s each on 16 vCPUs (AMD EPYC, Intel Xeon).", "levels of the glass in our DFT code, once with HSE06 and twice with dielectric-dependent PBE0, 6 runs (100 atoms): 223 to 820 s each on 16 vCPUs (AMD EPYC, Intel Xeon).", "melt and quench of the film with PET-MAD, 16 runs (122 atoms): 1,803 to 2,709 s each on 4 vCPUs (AMD EPYC).", "relaxation of the sheet on the film with PET-MAD and D3, 16 runs (158 atoms): 371 to 807 s each on 4 vCPUs (AMD EPYC).", "r²SCAN+rVV10 relaxation of the stack in our DFT code, 16 runs (158 atoms): 86 to 162 s each on 16 vCPUs (AMD EPYC)."]}